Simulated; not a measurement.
{"formula": "Rb3ErTm2Te6", "space_group": "C2/m", "property": "relaxed structure and formation energy", "method": {"name": "r²SCAN+rVV10", "program": "our DFT code"}, "notes": ["A learned potential took the relaxation's first steps, and DFT finished it. No distortion of lower symmetry was looked for, except any that an order of spins or orbitals brings, so the crystal may be unstable against one.", "The hull is built from a list of measured and predicted phases of these elements, in the same method. Most of those were relaxed by a learned potential and then loosely by DFT, which in a few left the potential's cell as it was.", "A label such as Rb1 counts that element's sites, in the structure's order.", "The formation energy is relative to bcc Rb, hcp Er (taken without spin, though weak 5d moments would lower that metal by about 20 meV per atom in r²SCAN with 4f frozen), hcp Tm (taken without spin, though weak 5d moments would lower that metal by about 25 meV per atom in r²SCAN with 4f frozen) and trigonal Te.", "Our list of phases has no other structure of this formula, so none was compared.", "Er and Tm are calculated as trivalent, with their 4f electrons held in the core, so those moments and levels are left out. Their PAW files are pslibrary's, regenerated with an added f projector that was set by agreement with VASP.", "Holding 4f in the core leaves false steps in formation energy from one lanthanide to the next. The energy above the hull mostly cancels these steps. A frozen 4f shell overstates the lanthanides' contraction. In our r²SCAN tests against measured cells, insulators' volumes were typically 2% too large with Pr or Nd and 1 to 2% too small with Dy to Tm, against 0.5% too large with Y, La or Lu. Tm's empty 4f level may really lie below the conduction band, and narrow the gap.", "The gap in r²SCAN+rVV10 is typically 20 to 30% too narrow, by our tests."], "structure": {"cell": {"a": 7.68, "b": 13.302, "c": 8.806, "beta": 106.9}, "sites": [["Rb", "2a", 0, 0, 0], ["Rb", "4g", 0, 0.3337, 0], ["Er", "2d", 0, 0.5, 0.5], ["Tm", "4h", 0, 0.1667, 0.5], ["Te", "4i", 0.2321, 0, 0.6992], ["Te", "8j", 0.2336, 0.3328, 0.6993]], "relaxed_in": "r²SCAN+rVV10", "before_relaxation": {"source": "a calculated one from the Alexandria database", "space_group": "C2/m", "cell": {"a": 7.773, "b": 13.463, "c": 8.928, "beta": 106.87}, "sites": [["Rb", "2a", 0, 0, 0], ["Rb", "4g", 0, 0.3336, 0], ["Er", "2d", 0, 0.5, 0.5], ["Tm", "4h", 0, 0.1667, 0.5], ["Te", "4i", 0.2314, 0, 0.6971], ["Te", "8j", 0.2329, 0.3328, 0.6971]]}}, "values": {"formation_energy_eV_per_atom": -1.625, "energy_above_hull_meV_per_atom": 0, "band_gap_eV": 1.62, "gap_is_direct": false, "least_direct_gap_eV": 2.29, "density_g_per_cm3": 5.89, "volume_Å3_per_atom": 35.87, "magnetic_order_without_4f_moments": "none", "dimensions_of_bonding": 3, "is_polar": false, "nearest_neighbours_Å": {"Tm–Te": 3.06, "Er–Te": 3.07, "Rb–Te": 3.6}, "neighbours": {"Rb1": "6 Te at 3.60 Å [RbTe₆ octahedron, angles 76 to 104°]", "Rb2": "6 Te at 3.60 Å [RbTe₆ octahedron, angles 76 to 104°]", "Er": "6 Te at 3.07 Å [ErTe₆ octahedron]", "Tm": "6 Te at 3.06 Å [TmTe₆ octahedron]", "Te1": "2 Tm at 3.06 Å, 1 Er at 3.07 Å and 3 Rb at 3.60 Å", "Te2": "2 Tm at 3.06 Å, 1 Er at 3.07 Å and 3 Rb at 3.60 Å"}, "lowest_mixture_of_other_formulas": [{"formula": "RbTmTe2", "space_group": "P6_3/mmc", "share_of_atoms": 0.667, "formation_energy_eV_per_atom": -1.619, "structure_is_by_analogy": true}, {"formula": "RbErTe2", "space_group": "R-3m", "share_of_atoms": 0.333, "formation_energy_eV_per_atom": -1.63, "structure_is_by_analogy": true}], "energy_above_that_mixture_meV_per_atom": -2}, "notes_on_the_results": {"notes": ["Through its 6 Te, Er shares edges with 6 Tm. Through its 6 Te, Tm shares edges with 3 Er and 3 Tm. That count leaves out Rb.", "No moments survive from a start with parallel spins.", "The band gap is indirect, from Γ to the zone-boundary point k = (0, 1, 0). The least direct gap lies at a point near k = (0, 0.84, 0). The calculation leaves out spin–orbit coupling, which may narrow its gap. In our tests on 257 tellurides, it took 0.2 eV off the gap in the median, and up to 0.6. Here k is in the reciprocal axes of the conventional cell.", "A further run with spin–orbit coupling gave no result, since in it the electrons did not reach self-consistency."], "on_the_method": {"known_error": "On compounds with a large volume per atom in our tests, it missed measured formation enthalpies by 0.06 eV per atom and volumes by 1.7% on average. Its competing phases and elements may have used any of our builds. Put on one zero, their energies agreed within 0.13 meV per atom in nine of ten, but about one magnetic run in fifty ended in another state."}}, "run_times": {"relaxation_and_ground_state": ["The learned potential PET-OMat, first guess at the structure, which DFT may not use (12 atoms): 8 s on 4 vCPUs (AMD EPYC).", "Our DFT code, r²SCAN+rVV10 single point (12 atoms, 3×3×3 k-mesh, spin-polarised): 35 s on 4 vCPUs (Intel Xeon).", "Our DFT code, r²SCAN+rVV10 relaxation, 2 runs (12 atoms): 18 s (3×3×3 k-mesh, 5 steps) and 20 s (100 k-points, 2 steps) on 16 vCPUs (Intel Xeon).", "Our DFT code, r²SCAN+rVV10 single point with band energies, 3 runs (12 atoms, 3×3×3 k-mesh): from 8 s (bands at 73 k-points) to 18 s (bands at 33 k-points) on 16 vCPUs, summing to 40 s."]}}